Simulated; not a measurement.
{"formula": "Sc3CuSe", "space_group": "Cmcm", "property": "relaxed structure and formation energy", "method": {"name": "r²SCAN", "program": "dft", "known_error": "On compounds other than oxides and halides in our tests, it missed measured formation enthalpies by 0.06 eV per atom and volumes by 1.6% on average. Its competing phases and elements may have used any of our builds. Put on one zero, their energies agreed within 0.13 meV per atom in nine of ten, but about one magnetic run in fifty ended in another state."}, "notes": ["A learned potential took the relaxation's first steps, and DFT finished it. No distortion of lower symmetry was looked for, except any that an order of spins or orbitals brings, so the crystal may be unstable against one.", "The hull is built from a list of measured and predicted phases of these elements, in the same method. Most of those were relaxed by a learned potential and then loosely by DFT, which in a few left the potential's cell as it was.", "In our tests the cohesive energies of 22 transition metals missed by 0.4 eV per atom on average, and a compound carries its elements' errors in proportion.", "The states at the Fermi level are averaged over about 0.1 eV.", "A label such as Sc1 counts that element's sites, in the structure's order.", "The formation energy is relative to hcp Sc (ferromagnetic in r²SCAN, unlike the real metal; the moments lower that metal by about 40 meV per Sc atom), fcc Cu and trigonal Se.", "Our list of phases has no other structure of this formula, so none was compared."], "caution": "Some of these results are doubtful; see the notes after them.", "structure": {"cell": {"a": 3.624, "b": 11.936, "c": 9.633}, "sites": [["Sc", "4c", 0, 0.085, 0.25], ["Sc", "8f", 0, 0.3481, 0.0783], ["Cu", "4c", 0, 0.748, 0.25], ["Se", "4a", 0, 0, 0]], "relaxed_in": "r²SCAN", "before_relaxation": {"source": "a calculated one from the Open Quantum Materials Database", "space_group": "Cmcm", "cell": {"a": 3.65, "b": 11.824, "c": 9.645}, "sites": [["Sc", "4c", 0, 0.083, 0.25], ["Sc", "8f", 0, 0.3474, 0.0757], ["Cu", "4c", 0, 0.748, 0.25], ["Se", "4a", 0, 0, 0]]}}, "values": {"formation_energy_eV_per_atom": -0.771, "energy_above_hull_meV_per_atom": 87, "cohesive_energy_eV_per_atom": 4.47, "band_gap_eV": 0.0, "states_at_fermi_level_per_eV_per_atom": 0.57, "unenhanced_sommerfeld_coefficient_mJ_per_K2_per_mol_of_atoms": 1.35, "density_g_per_cm3": 4.42, "volume_Å3_per_atom": 20.83, "magnetic_order": "antiferromagnetic", "kind_of_order_is_decided_in_this_method": true, "net_moment_μB_per_formula_unit": 0.0, "dimensions_of_bonding": 3, "is_polar": false, "nearest_neighbours_Å": {"Sc–Se": 2.61, "Sc–Cu": 2.66}, "neighbours": {"Sc1": "2 Se at 2.61 Å, 2 Cu at 2.66 Å and 12 Sc at 3.55 to 3.74 Å", "Sc2": "2 Se at 2.67 Å, 3 Cu (2 at 2.73 and 1 at 3.36 Å) and 10 Sc at 3.31 to 3.74 Å", "Cu": "8 Sc (2 at 2.66, 4 at 2.73 and 2 at 3.36 Å)", "Se": "6 Sc (2 at 2.61 and 4 at 2.67 Å) [SeSc₆ octahedron, angles 85 to 95°]"}, "shortest_distances_of_other_pairs_Å": {"Cu–Cu": 3.62}, "lowest_mixture_of_other_formulas": [{"formula": "Sc2Cu", "space_group": "Pnma", "share_of_atoms": 0.6, "formation_energy_eV_per_atom": -0.205, "structure_is_by_analogy": true}, {"formula": "ScSe", "space_group": "P6_3/mmc", "share_of_atoms": 0.4, "formation_energy_eV_per_atom": -1.836, "structure_is_by_analogy": true}], "energy_above_that_mixture_meV_per_atom": 87}, "notes_on_the_results": {"notes": ["The ScSe in the mixture lies 33 meV per atom below a measured form, which is in space group Fm-3m (COD 1537916).", "Only some starts reach its moments, and DFT often gives such a metal moments that the real one lacks, so this one's may not be real."]}, "run_times": {"relaxation_and_ground_state": ["The learned potential PET-MAD, first guess at the structure, which DFT may not use (10 atoms): 13 s on 4 vCPUs (Intel Xeon).", "r²SCAN single point, 8 runs (10 atoms): from 7 s (180 k-points, light settings) to 32 s (180 k-points, spin-polarised, light settings) on 4 vCPUs (AMD EPYC), summing to 2.6 min.", "r²SCAN single point, 5 runs (spin-polarised): from 18 s (10 atoms, 180 k-points, light settings) to 42 s (10 atoms, 432 k-points) on 16 vCPUs (AMD EPYC), summing to 2.4 min.", "r²SCAN relaxation, 3 runs (10 atoms): from 19 s (192 k-points, 5 steps) to 75 s (432 k-points, spin-polarised, 5 steps) on 16 vCPUs, summing to 2.0 min.", "r²SCAN single point with band energies (10 atoms, 432 k-points, bands at 187 k-points, spin-polarised): 54 s on 16 vCPUs (AMD EPYC).", "Together these used 97 vCPU-minutes."]}}